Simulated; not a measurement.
{"formula": "TbCo2B2", "space_group": "I4/mmm", "property": "Bader charges", "method": {"name": "r²SCAN, with Bader's analysis of the density", "program": "our DFT code", "known_error": "In our tests on ten compounds of lanthanides with 4f in the core, our DFT code's charge on the lanthanide was 0.03 to 0.08 e higher than VASP's, and no other element's differed by more."}, "notes": ["A Bader charge is not an oxidation state: in a salt it's usually smaller, and in an alloy it also counts how the atoms share the space.", "Our own script averages the atoms' charges, and gives any maximum of the density on a bond between two like atoms of a non-metal or metalloid to those atoms.", "Electrons between the atoms, as in an electride, count as an atom's unless the density has a maximum there.", "The remaining notes are on the crystal's structure and ground state.", "Tb is calculated as trivalent, with its 4f electrons held in the core, so their moment and levels are left out. Its PAW file is pslibrary's, regenerated with an added f projector that was set by agreement with VASP."], "caution": "The crystal's structure or ground state is in some doubt; see the notes after the results.", "structure": {"cell": {"a": 3.534, "c": 9.434}, "sites": [["Tb", "2a", 0, 0, 0], ["Co", "4d", 0, 0.5, 0.25], ["B", "4e", 0, 0, 0.3445]], "relaxed_in": "r²SCAN", "starting_structure": "a calculated one from the Materials Project"}, "values": {"mean_charges_e": {"Tb": 1.66, "Co": -0.21, "B": -0.62}, "mean_basin_volumes_Å3": {"Tb": 15.3, "Co": 11.1, "B": 10.7}}, "ground_state": {"method": "r²SCAN", "program": "our DFT code", "energy_above_hull_meV_per_atom": 0, "magnetic_order_without_4f_moments": "none"}, "notes_on_the_results": {"notes": ["The remaining notes are on the crystal's structure and ground state.", "Learned potentials relaxed some other structures of this formula and put them higher, and DFT didn't calculate them, so one may still be lower."]}, "run_times": {"this_property": ["Our DFT code, r²SCAN single point with Bader charges (5 atoms, 1,600 k-points): 19 s on 4 vCPUs (AMD EPYC)."]}}